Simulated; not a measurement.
{"film": "amorphous In–Ga–Zn oxide (In:Ga:Zn = 2:1:2)", "defect": "one added F", "series": "Added F atoms in amorphous In–Ga–Zn oxide (In:Ga:Zn = 2:1:2), from site to site", "method": "Plane-wave PAW DFT in our DFT code, at the one k-point (¼, ¼, ¼) and at the film's own fixed lattice. r²SCAN found the structures, with the middle of a smooth cutoff at 330 eV in the searches and then at 540 eV. HSE06, DD-PBE0 and HISS are single points at those structures, at 510 eV. DD-PBE0 has 1/ε∞ = 0.265 of exact exchange, by the film's calculated ε∞, and HISS is a double range-separated hybrid. An even number of electrons was relaxed without spin, and then tested for a lower magnetic state in r²SCAN, but not in the hybrids. \"HSE06, relaxed\" is no single point, but has each structure converged again in HSE06. At each charge DFT relaxed starting structures about the site. Where a first round of those gave a form of the wanted sort, with an even number of electrons, a learned potential proposed more. The lowest form of that sort was taken, which needn't be the lowest in the cell. Where hops were searched, it then settled, step by step, into any lower minimum that it reaches with its charge kept, either over less than 0.2 eV or, if that minimum is no hop away, by a way no higher than its lowest hop. The film wasn't annealed about it. Only the ion F⁻ was searched, between the film's atoms or in the place of an O that it pushes out. The first starts lay within about 3.5 Å of the chosen O, and were followed wherever they relaxed to. A formation energy has the Fermi level at the same method's conduction edge, counts F from ½F₂ at rest, and has Kumagai and Oba's correction for a charge's images. The edges are from a 2×2×2 mesh through Γ. Electrons that spread over more than a quarter of the atoms are the band's, and give no value. Atoms' charges and spins, lengths and harmonic wavenumbers are r²SCAN's, the last with all but the defect's own atoms held. A free energy adds the ideal gases, those atoms' modes and an O₂'s spin states, less the chosen O's three modes for each O of the film that those atoms include or replace, and no other change in the film's vibrations or edges. To see whether the glass itself had relaxed, each of r²SCAN's forms was undone and relaxed, which can miss a gain. A form one hop away wasn't, and may include one. It's the end of a hop that was recorded, and others may end lower. In, Ga and Zn count as bonded to O, F or N within 2.65, 2.35 and 2.5 Å, and to Cl within 0.35 more. Two anions are bonded within 2.1 Å, or 2.3 with Cl. A metal's count of O leaves out an added O₂. Its bond to O is broken or made if it passes that length by 0.15 Å on both sides. Coordinates are in Å from the middle of the defect's anions, or from the O that has most of a lone hole, as are a form's distances to the chosen site and to other forms. The film's change leaves out any atom that is added or taken out, with its bonds.", "film's_making": "The film is modelled by 7 cubic, periodic and stoichiometric cells of 161 atoms, with no surface and no hydrogen of their own. A learned potential cooled each from a melt, at 10 K/ps from 1,900 to 700 K, at no pressure. 1 more of this film's cells was dropped for beginning to crystallise. r²SCAN relaxed the cells to zero pressure, though a cube keeps a shear stress of about 1 GPa, and aged them: it put a vacancy (neutral, and +2) or a proton at each O, or a hydride beside each metal atom, relaxed, undid that and relaxed again, and kept any form that was over 0.04 eV lower with no O–O or metal–metal bond. A wider search can still find lower ones. A sputtered or ALD film isn't made so, and its structure may differ.", "known_errors": "At 30 sites of ten such defects in three compositions, r²SCAN's search was repeated with up to twice the starts and other random shakes. Of their 55 forms, 51 kept their energy within 0.05 eV. The other four differed by 0.3 to 0.5 eV (20 to 35% of r²SCAN's mean gap), two each way, so a search can miss a lower form. In cells four times as large, relaxed again in r²SCAN at the lower cutoff and with no new search, 55 formation energies moved by 0.13 eV, and 39 levels by 0.12 (root mean squares; both about 9% of that gap). Those of charged added O, of two holes and of two trapped electrons moved by up to 0.5. At the same structures, 16 r²SCAN levels differed in VASP by 0.04 eV, and 47 formation energies by 0.08 (root mean squares; 3 and 6% of that gap).", "lab_check": "No energy or level of this defect in an amorphous film was compared with a measurement, so those and their trends with composition are unchecked. In crystals, the enthalpies of making ZnF₂ and GaF₃ from their metals' oxides and F₂, with O₂ given off, were compared with measured ones, at 298 K and with r²SCAN's harmonic modes. HSE06's were 2.5% off (0.05 eV for each F; a root mean square), within our bar of 0.2 eV, r²SCAN's and DD-PBE0's 3%, and HISS's 6%. HSE06's gap of amorphous InGaZnO₄ is 21% under measured ones, and DD-PBE0's and HISS's are 8 to 9% over.", "cell": {"atoms": "In28 Ga14 Zn28 O91", "side_Å": 12.71, "film's_density_g/cm³": 6.03}, "site": "cell 2, site 93, an O that was chosen at random, apart from its cell's others", "cell's_gap_eV": {"r²SCAN": 1.16, "HSE06": 2.25, "DD-PBE0": 3.09, "HISS": 3.15, "HSE06, relaxed": 2.33}, "calculated_static_permittivity_in_the_correction": 13.2, "charges": [{"charge": "−1", "starting_structures": "45", "it_is": "a fluoride ion", "its_anions": [{"atom": "F", "its_metals_(and_how_many_O_each_has)": "Zn at 2.07 Å (4 O), In at 2.12 Å (5 O), In at 2.48 Å (5 O)", "Bader_charge_e": -0.8}], "from_the_chosen_site_Å": 5.13, "film's_change": {"furthest_move": "O by 0.55 Å", "move_over_0.5_Å": "1 O"}, "atoms_within_3.5_Å_xyz": "F 0.00 0.00 0.00; Zn -1.40 1.14 1.02; In 1.32 -1.62 0.38; In -1.22 -0.89 -1.96; O -2.43 0.18 -0.67; O 0.14 -2.44 -1.24; O 0.00 1.70 2.22; O 2.73 -0.55 -0.75; O 2.19 -0.46 2.13; O 0.30 0.04 -3.11; O -2.44 -0.30 2.01; O -0.01 -2.99 1.47; Zn -1.41 -1.94 2.40; Ga 0.96 0.51 3.21", "its_own_atoms'_wavenumbers_cm⁻¹": [424, 239, 166], "formation_energy_eV": {"r²SCAN": -3.01, "HSE06": -2.97, "DD-PBE0": -3.36, "HISS": -3.67, "HSE06, relaxed": -3.0}, "of_which_the_images'_correction_in_r²SCAN_eV": 0.11, "to_add_for_a_free_energy_eV": {"against": "1 bar of F₂", "100 °C": 0.32, "250 °C": 0.44}}], "note_on_the_runs": "A run of rough relaxations has up to four, with the time of all and the steps of the longest.", "run_times": ["rough r²SCAN relaxations of a search, in our DFT code, 13 runs (161 to 162 atoms): 72 to 1,714 s each on 4 vCPUs (AMD EPYC, Intel Xeon).", "relaxations with a learned potential, and not DFT (162 atoms): 6 s on one shared H100.", "r²SCAN relaxation and single point, in our DFT code (162 atoms): 314 s on 8 vCPUs (AMD EPYC 9755).", "single points in HSE06, DD-PBE0, HISS, with the search for lower states, in our DFT code (162 atoms): 46 s on one H100.", "HSE06 relaxation and single point, in our DFT code (162 atoms): 28 s on one H100.", "r²SCAN force constants by finite differences, in our DFT code, 2 runs (161 to 162 atoms): 159 to 343 s each on 8 vCPUs (AMD EPYC, AMD EPYC 9755).", "the molecule F₂ in each method, with its modes, in our DFT code (2 atoms): 199 s on 8 vCPUs (AMD EPYC).", "rough r²SCAN relaxations of a search, in our DFT code (161 atoms): 52 s on 8 vCPUs (AMD EPYC).", "r²SCAN relaxation and single point, in our DFT code (161 atoms): 11 s on one H200.", "single points in HSE06, DD-PBE0, HISS, with the search for lower states, in our DFT code (161 atoms): 35 s on one H200.", "HSE06 relaxation and single point, in our DFT code (161 atoms): 22 s on one H200.", "single points in r²SCAN, HSE06, DD-PBE0, HISS, with the search for lower states, in our DFT code (161 atoms): 107 s on one H200.", "single points in HSE06, with the search for lower states, in our DFT code (161 atoms): 33 s on one H200."]}